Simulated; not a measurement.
{"material": "amorphous SiO₂/largely crystalline HfO₂ with an oxide layer of Y, at 10.9×10¹⁴ cations/cm²", "family": "thinner and thicker dipole layers between amorphous silica and largely crystalline hafnia", "design": {"dopant": "Y", "codopant": null, "share": 50, "cations": 12}, "added_cations_1e14_per_cm2": {"Y": 10.88}, "method": "Learned potentials made this structure. NEP89 quenched the two films, and PET-MAD relaxed them, and then, with every mass set to 25 u, melted the middle of the stack at 5000 K, held it at 3200 K for 4.5 ps, cooled it to 1400 K in 9 ps and then to 100 K, and relaxed it. r²SCAN at 500 eV (PAW, Γ point, dipole correction) then relaxed it for up to 12 steps, towards 0.12 eV/Å. Atoms tagged 0 stayed where the potentials put them, and those tagged 2 moved as one body. The undoped stacks' and crystalline oxides' values were calculated beforehand in the DFT code, with the same PAW files. A threshold shift is the vacuum step of a blank, which is the same stack with a layer of HfO₂, less this stack's. The blank's layer has as many cations as this one. What HSE06 adds to the blank is taken from a blank with eight. No cell was tested for whether bonds still join the silica to the hafnia.", "check_against_measurements": "At this dose the method failed its check. With La, Al and Y, mean shifts from the blank were 0.37 V off, where predicting no shift gives 0.29, though the three came out in the measured order. From the stack with no layer, which wasn't the check's zero, they were 0.20 V off. The measured values were interpolated or scaled from other doses, and the other elements and quantities are unchecked at this one. Measured with Y alone, in other stacks: −0.14 V for 0.1 nm of its oxide, and −0.22 V for 0.7 nm (Zheng et al., IEEE Transactions on Electron Devices, 2022).", "limits": "There is no silicon channel, gate metal or fixed charge, and the layer was put at the interface by hand. The potentials have no explicit long-range electrostatics. PET-MAD's energies favour large dipoles more than r²SCAN's do, so it probably exaggerates differences between layers. The slab's free faces can set its gap. The melt's height is fixed by an assumed volume for each oxide, which the added thickness mostly repeats.", "note": "This is one small glass. Its step scatters from glass to glass by 0.6 to 1.2 V, depending on the layer, so only the mean of many is a prediction. A state's shares are as the DFT code divides it among the atoms, and another division would give other shares.", "zero_of_the_shifts": "The blank only adds HfO₂ to HfO₂, which should shift nothing, yet its vacuum step lies 0.41 ± 0.05 V from that of the stack with no layer, for an unknown cause. So the zero of these shifts is unsure by about that much, and those from the blank were mostly more negative than the measured ones.", "threshold_shift_of_all_cells_V": {"mean": -0.667, "standard_error": 0.079, "cells": 128, "mean_from_the_stack_with_no_layer": -0.257}, "r2SCAN": {"vacuum_step_hafnia_less_silica_eV": -0.474, "slab_gap_eV": 4.474, "highest_filled_state_shares": {"Si": 0.0, "O": 0.95, "Hf": 0.04, "Y": 0.0}, "lowest_empty_state_shares": {"Si": 0.07, "O": 0.62, "Hf": 0.05, "Y": 0.26}, "threshold_shift_V": -1.13, "largest_force_left_eV_per_angstrom": 0.107, "dopants": {"Y": {"effective_coordination_number": 5.32, "oxygen_bond_angstrom": 2.265, "share_of_its_oxygens_on_Si": 0.5, "share_of_its_oxygens_on_Hf": 0.48}}, "Si_O_Si_bridges": 39, "oxygens_on_one_Si": 18, "O_O_bonds": 0}, "structure_from_the_learned_potentials": {"cell_angstrom": [10.5, 10.5, 31.0], "elements": "Si Si Si O Si O Si O O O O Si Si Si Si O O Si O Si Si O O Si O Si O O Si O O Si O Si O Si Si O Si Si Si O O O O O O O O Si O O O O Si O O O O O O O O O O O O O O O O O O Hf Hf O O O O O O O O O Hf O O O O O O O O Hf O O O Hf O Hf O O Hf O Hf Hf Hf O O O Hf O O Hf Hf O O Hf O O Hf Hf O O O Hf Hf O O Hf Hf O Hf O O O O Hf Hf O O Hf O O O Y Y Y Y Y O Y O Y Y O O O O O Y O Y Y O O O O O O O Y O O", "tags": "101111000111011101011101101001101000010001110000010101001001000001010111211112112111222122212111221211221122222222112222112121111211212112121221111111111111111111111111111111", "positions_angstrom": [[4.46, 8.486, 16.701], [4.583, 10.281, 6.384], [4.594, 6.12, 10.756], [1.953, 9.266, 11.729], [0.342, 9.156, 11.897], [8.294, 3.77, 10.351], [7.96, 3.932, 8.77], [3.571, 0.845, 5.626], [2.392, 4.998, 7.888], [1.689, 2.771, 13.176], [5.699, 6.953, 9.903], [7.574, 6.638, 14.292], [2.43, 1.911, 6.143], [5.727, 2.85, 17.486], [5.071, 3.043, 10.676], [3.138, 0.605, 10.17], [4.439, 0.126, 7.987], [3.248, 2.284, 13.074], [9.932, 1.533, 7.643], [9.601, 6.297, 12.197], [8.041, 2.323, 11.129], [4.244, 6.431, 12.304], [4.771, 2.489, 9.165], [3.292, 10.204, 11.547], [5.241, 4.637, 10.657], [3.667, 1.329, 8.789], [3.127, 6.188, 10.025], [2.744, 3.464, 5.715], [8.448, 7.494, 6.941], [7.501, 8.212, 13.812], [0.584, 7.548, 15.607], [3.612, 7.319, 6.671], [4.09, 3.152, 14.122], [7.721, 10.218, 6.203], [0.664, 5.128, 6.023], [2.115, 6.365, 8.72], [6.062, 6.389, 8.41], [8.724, 2.262, 12.547], [2.249, 4.91, 6.264], [8.604, 1.15, 8.496], [9.87, 1.815, 6.039], [2.334, 5.349, 14.684], [10.283, 8.923, 10.38], [9.071, 6.602, 10.692], [9.361, 3.34, 5.701], [0.924, 1.578, 5.574], [7.606, 2.42, 8.311], [9.434, 7.773, 8.219], [8.337, 8.736, 5.901], [9.972, 7.498, 9.676], [4.711, 6.505, 7.55], [3.703, 2.948, 11.601], [7.852, 10.403, 7.815], [10.27, 10.242, 12.908], [9.651, 4.77, 6.445], [9.295, 4.494, 8.018], [0.742, 6.522, 9.494], [6.132, 10.405, 5.858], [3.072, 6.178, 5.615], [6.041, 6.202, 14.482], [4.128, 8.732, 6.085], [7.008, 7.414, 7.635], [8.808, 6.131, 6.111], [6.715, 4.896, 8.399], [2.352, 7.602, 7.681], [3.331, 0.69, 12.884], [8.712, 0.802, 5.459], [4.592, 9.303, 11.707], [2.51, 1.845, 7.77], [8.686, 1.126, 10.13], [8.324, 5.843, 13.072], [0.261, 5.258, 12.597], [8.608, 1.7, 25.467], [3.182, 6.88, 21.36], [8.275, 10.474, 21.324], [1.964, 8.607, 21.667], [7.161, 8.742, 21.582], [8.577, 3.45, 23.513], [4.411, 3.328, 19.96], [0.165, 5.561, 17.731], [0.923, 8.686, 25.541], [9.719, 1.712, 21.826], [1.895, 5.265, 21.509], [4.392, 5.211, 21.892], [4.732, 5.188, 23.997], [8.611, 8.692, 25.477], [8.575, 10.439, 23.521], [4.272, 10.466, 19.875], [5.852, 3.441, 23.701], [3.362, 1.692, 25.479], [8.58, 6.95, 23.511], [7.234, 5.106, 21.128], [0.607, 6.944, 23.711], [3.077, 3.549, 21.404], [0.872, 1.415, 18.088], [1.7, 10.402, 19.929], [3.363, 8.683, 25.467], [7.321, 6.941, 25.093], [1.61, 3.477, 19.826], [9.987, 5.196, 23.998], [7.202, 1.83, 21.39], [1.72, 6.955, 19.67], [7.316, 3.445, 25.093], [3.328, 6.921, 23.519], [0.489, 8.669, 20.257], [3.046, 10.4, 21.508], [9.988, 8.691, 24.01], [3.322, 10.445, 23.522], [3.323, 3.432, 23.513], [3.361, 5.179, 25.473], [9.988, 1.693, 24.005], [0.921, 1.694, 25.535], [0.918, 5.194, 25.531], [7.319, 10.443, 25.101], [5.578, 1.645, 20.158], [9.839, 3.409, 15.519], [0.6, 3.443, 23.715], [2.072, 10.439, 25.11], [6.172, 8.689, 25.525], [0.601, 10.441, 23.727], [0.492, 5.208, 19.988], [8.237, 6.955, 21.355], [6.166, 5.192, 25.522], [4.493, 8.714, 21.825], [8.608, 5.2, 25.464], [5.695, 8.686, 20.062], [8.414, 3.505, 21.416], [6.649, 2.998, 18.877], [4.502, 1.587, 21.9], [2.071, 6.935, 25.104], [10.0, 0.006, 17.497], [4.47, 7.016, 19.8], [4.731, 1.693, 24.003], [1.973, 1.721, 21.608], [6.169, 1.698, 25.526], [6.844, 10.452, 19.663], [9.672, 8.714, 21.843], [4.739, 8.687, 24.0], [0.519, 1.75, 20.17], [5.847, 10.442, 23.716], [7.118, 7.271, 19.569], [2.072, 3.439, 25.102], [5.853, 6.938, 23.702], [9.744, 5.154, 21.794], [4.823, 4.169, 17.323], [9.611, 8.85, 14.728], [8.69, 3.391, 17.436], [10.264, 1.869, 13.949], [8.702, 7.04, 17.807], [6.783, 0.075, 17.118], [9.662, 6.949, 19.928], [0.152, 5.379, 15.22], [8.507, 1.213, 17.741], [5.871, 5.256, 19.323], [2.903, 0.552, 18.16], [9.68, 10.438, 19.867], [6.374, 2.262, 11.234], [3.988, 6.939, 16.547], [0.303, 8.721, 18.18], [8.449, 9.152, 16.778], [1.779, 7.286, 17.361], [4.914, 1.454, 17.848], [2.373, 4.939, 12.622], [5.302, 8.238, 13.411], [10.316, 7.745, 12.679], [5.112, 9.188, 15.39], [8.626, 6.542, 15.511], [5.522, 8.841, 17.895], [9.558, 3.434, 19.719], [7.571, 5.235, 17.85], [6.728, 2.461, 16.307], [4.421, 4.984, 15.361], [10.347, 0.259, 15.556], [3.032, 9.217, 17.114]]}, "structure_after_r2SCAN": {"cell_angstrom": [10.5, 10.5, 31.0], "elements": "Si Si Si O Si O Si O O O O Si Si Si Si O O Si O Si Si O O Si O Si O O Si O O Si O Si O Si Si O Si Si Si O O O O O O O O Si O O O O Si O O O O O O O O O O O O O O O O O O Hf Hf O O O O O O O O O Hf O O O O O O O O Hf O O O Hf O Hf O O Hf O Hf Hf Hf O O O Hf O O Hf Hf O O Hf O O Hf Hf O O O Hf Hf O O Hf Hf O Hf O O O O Hf Hf O O Hf O O O Y Y Y Y Y O Y O Y Y O O O O O Y O Y Y O O O O O O O Y O O", "tags": "101111000111011101011101101001101000010001110000010101001001000001010111211112112111222122212111221211221122222222112222112121111211212112121221111111111111111111111111111111", "positions_angstrom": [[4.434, 8.672, 16.497], [4.583, 10.281, 6.384], [4.607, 6.118, 10.752], [1.973, 9.253, 11.698], [0.358, 9.182, 11.831], [8.291, 3.767, 10.347], [7.96, 3.932, 8.77], [3.571, 0.845, 5.626], [2.392, 4.998, 7.888], [1.682, 2.814, 13.066], [5.696, 6.964, 9.896], [7.581, 6.748, 14.17], [2.43, 1.911, 6.143], [5.688, 3.037, 17.259], [5.082, 3.049, 10.665], [3.09, 0.643, 10.154], [4.439, 0.126, 7.987], [3.236, 2.31, 13.043], [9.932, 1.533, 7.643], [9.564, 6.327, 12.115], [8.027, 2.319, 11.116], [4.248, 6.444, 12.289], [4.771, 2.489, 9.165], [3.274, 10.236, 11.518], [5.264, 4.642, 10.65], [3.667, 1.329, 8.789], [3.131, 6.162, 10.023], [2.744, 3.464, 5.715], [8.448, 7.494, 6.941], [7.51, 8.307, 13.652], [0.63, 7.667, 15.415], [3.612, 7.319, 6.671], [4.05, 3.144, 14.132], [7.721, 10.218, 6.203], [0.664, 5.128, 6.023], [2.115, 6.365, 8.72], [6.062, 6.389, 8.41], [8.673, 2.26, 12.542], [2.249, 4.91, 6.264], [8.604, 1.15, 8.496], [9.87, 1.815, 6.039], [2.308, 5.413, 14.494], [10.325, 8.966, 10.305], [9.032, 6.647, 10.617], [9.361, 3.34, 5.701], [0.924, 1.578, 5.574], [7.606, 2.42, 8.311], [9.434, 7.773, 8.219], [8.337, 8.736, 5.901], [9.992, 7.527, 9.657], [4.711, 6.505, 7.55], [3.723, 2.96, 11.582], [7.852, 10.403, 7.815], [10.285, 10.295, 12.801], [9.651, 4.77, 6.445], [9.295, 4.494, 8.018], [0.751, 6.529, 9.503], [6.132, 10.405, 5.858], [3.072, 6.178, 5.615], [6.056, 6.332, 14.404], [4.128, 8.732, 6.085], [7.008, 7.414, 7.635], [8.808, 6.131, 6.111], [6.715, 4.896, 8.399], [2.352, 7.602, 7.681], [3.308, 0.71, 12.858], [8.712, 0.802, 5.459], [4.595, 9.361, 11.587], [2.51, 1.845, 7.77], [8.685, 1.127, 10.124], [8.27, 5.896, 12.965], [0.206, 5.269, 12.489], [8.546, 1.876, 25.226], [3.132, 7.054, 21.121], [8.217, 10.645, 21.096], [1.91, 8.784, 21.451], [7.105, 8.912, 21.362], [8.516, 3.626, 23.272], [4.369, 3.493, 19.728], [0.163, 5.713, 17.539], [0.861, 8.862, 25.3], [9.67, 1.884, 21.591], [1.847, 5.435, 21.278], [4.346, 5.391, 21.637], [4.67, 5.364, 23.756], [8.549, 8.868, 25.236], [8.513, 10.615, 23.28], [4.223, 10.649, 19.619], [5.79, 3.617, 23.46], [3.3, 1.868, 25.238], [8.519, 7.126, 23.27], [7.191, 5.275, 20.898], [0.546, 7.12, 23.47], [3.033, 3.721, 21.162], [0.806, 1.591, 17.87], [1.651, 10.567, 19.692], [3.301, 8.859, 25.226], [7.26, 7.117, 24.852], [1.578, 3.645, 19.592], [9.926, 5.372, 23.757], [7.157, 2.007, 21.157], [1.677, 7.132, 19.467], [7.254, 3.621, 24.852], [3.267, 7.097, 23.278], [0.445, 8.834, 20.046], [3.004, 10.568, 21.263], [9.926, 8.867, 23.769], [3.26, 10.621, 23.281], [3.261, 3.608, 23.272], [3.299, 5.355, 25.232], [9.926, 1.869, 23.764], [0.859, 1.87, 25.294], [0.856, 5.37, 25.29], [7.257, 10.619, 24.86], [5.538, 1.814, 19.929], [9.844, 3.523, 15.379], [0.538, 3.619, 23.474], [2.011, 10.615, 24.869], [6.11, 8.865, 25.284], [0.539, 10.617, 23.486], [0.448, 5.37, 19.769], [8.181, 7.125, 21.133], [6.105, 5.368, 25.281], [4.441, 8.895, 21.579], [8.546, 5.376, 25.223], [5.649, 8.861, 19.832], [8.364, 3.676, 21.188], [6.607, 3.166, 18.65], [4.458, 1.75, 21.659], [2.009, 7.111, 24.863], [9.929, 0.159, 17.349], [4.415, 7.2, 19.551], [4.669, 1.869, 23.762], [1.931, 1.888, 21.371], [6.107, 1.874, 25.285], [6.801, 10.624, 19.447], [9.613, 8.891, 21.607], [4.677, 8.863, 23.759], [0.478, 1.93, 19.952], [5.785, 10.618, 23.475], [7.073, 7.442, 19.352], [2.01, 3.615, 24.861], [5.792, 7.114, 23.461], [9.697, 5.313, 21.565], [4.782, 4.359, 17.13], [9.615, 8.943, 14.611], [8.641, 3.548, 17.249], [10.272, 1.953, 13.88], [8.656, 7.213, 17.636], [6.726, 0.25, 16.857], [9.62, 7.107, 19.721], [0.184, 5.482, 15.143], [8.431, 1.372, 17.509], [5.815, 5.43, 19.112], [2.852, 0.767, 17.918], [9.629, 10.608, 19.637], [6.368, 2.246, 11.213], [3.956, 7.135, 16.29], [0.235, 8.855, 17.968], [8.401, 9.307, 16.593], [1.775, 7.47, 17.186], [4.88, 1.635, 17.597], [2.304, 4.953, 12.457], [5.32, 8.344, 13.304], [10.296, 7.771, 12.582], [5.105, 9.392, 15.202], [8.667, 6.691, 15.358], [5.507, 9.006, 17.679], [9.52, 3.597, 19.494], [7.537, 5.403, 17.651], [6.696, 2.682, 16.079], [4.389, 5.123, 15.159], [10.355, 0.356, 15.419], [3.016, 9.406, 16.926]]}, "run_times": ["melt and quench of 2 cells with the learned potential PET-MAD, 64 runs (174 atoms): 2,222 to 5,512 s each on 4 vCPUs (AMD EPYC, Intel Xeon).", "r²SCAN relaxation, 128 runs (174 atoms): 111 to 937 s each on 16 vCPUs (AMD EPYC, Intel Xeon).", "HSE06 single point, 4 runs (174 atoms): 446 to 554 s each on 16 vCPUs (AMD EPYC)."]}